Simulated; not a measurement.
{"formula": "P2S7", "space_group": "P-1", "property": "effective masses", "method": {"name": "r²SCAN+rVV10 without spin–orbit coupling or phonons, as the bare bands' conductivity masses, averaged over each edge's carriers at 300 K", "program": "The DFT code and BoltzTraP2 26.3.1", "known_error": "In our tests against HSE06 with spin–orbit coupling, r²SCAN's mean masses were 8% off for the electrons of 12 semiconductors and 13% off for the holes of nine, which were mostly too light."}, "notes": ["A carrier's mass is the harmonic mean over directions.", "The distance to the next band is the least at one k-point, among the states within 0.1 eV of the edge.", "Coordinates of k are in the reciprocal axes of the conventional cell.", "The remaining notes are on the crystal's structure and ground state.", "The gap in r²SCAN+rVV10 is typically 20 to 30% too narrow, by our tests."], "values": {"electron_mass_mₑ": 1.7, "electron_masses_by_direction_mₑ": {"at 8° from the normal to the bc plane": 0.85, "at 8° from b": 1.9, "at 2° from the normal to the ab plane": 32}, "electron_density_of_states_mass_mₑ": 2.3, "effective_density_of_conduction_states_at_300_K_per_cm3": 8.8e+19, "conduction_bottom_at": "zone-boundary point k = (0.5, 0, −0.5)", "distance_to_the_next_conduction_band_eV": 0.1, "hole_mass_mₑ": 2.1, "hole_masses_by_direction_mₑ": {"along b": 0.87, "at 14° from the normal to the ab plane": 5.6, "at 14° from the normal to the bc plane": 10}, "hole_density_of_states_mass_mₑ": 3.4, "effective_density_of_valence_states_at_300_K_per_cm3": 1.6e+20, "valence_top_at": "zone-boundary point k = (0, 0, 0.5)", "distance_to_the_next_valence_band_eV": 0.05}, "structure": {"cell": {"a": 6.018, "b": 6.497, "c": 11.102, "alpha": 82.86, "beta": 89.82, "gamma": 85.2}, "sites": [["P", "2i", 0.0546, 0.1703, 0.0644], ["P", "2i", 0.3698, 0.198, 0.5056], ["S", "2i", 0.1567, 0.8474, 0.087], ["S", "2i", 0.1489, 0.7716, 0.7863], ["S", "2i", 0.2426, 0.2507, 0.6774], ["S", "2i", 0.2836, 0.3618, 0.0487], ["S", "2i", 0.2728, 0.4318, 0.3891], ["S", "2i", 0.2834, 0.9, 0.472], ["S", "2i", 0.3747, 0.9915, 0.7872]], "relaxed_in": "r²SCAN+rVV10", "starting_structure": "a calculated one from the Materials Project"}, "ground_state": {"method": "r²SCAN+rVV10", "program": "dft", "energy_above_hull_meV_per_atom": 0, "magnetic_order": "none"}, "run_times": {"this_property": ["r²SCAN+rVV10 single point with band energies, 5 runs (18 atoms, 24 k-points): from 8 s (bands at 74 k-points) to 17 s (bands at 267 k-points) on 16 vCPUs (AMD EPYC), summing to 70 s.", "r²SCAN+rVV10 single point with band energies (18 atoms, 24 k-points, bands at 1 k-point): 9 s on 4 vCPUs (AMD EPYC).", "BoltzTraP2, band interpolation and Boltzmann transport (18 atoms, 7 bands, 587 irreducible k-points): 9 s on 4 vCPUs (AMD EPYC).", "Together these used 20 vCPU-minutes."]}}